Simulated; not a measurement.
{"formula": "MgPt6Sb", "space_group": "Fm-3m", "property": "electric field gradients and quadrupole couplings", "method": {"name": "r²SCAN", "program": "dft", "known_error": "These runs use's own PAW data, which differ from the ground state's."}, "notes": ["The gradients are for atoms at rest. Vzz is the tensor's principal value of largest size.", "Spin–orbit coupling is left out, which can move the gradients at and beside Pt and Sb. In our tests it moved some heavy elements' by next to nothing, and Bi's in Bi₂Se₃ by over half.", "We haven't compared a gradient at Pt with measurement, so the known error doesn't cover it."], "caution": "The crystal's structure or ground state is in some doubt; see the notes after the results.", "structure": {"cell": {"a": 7.973}, "sites": [["Mg", "4a", 0, 0, 0], ["Pt", "24d", 0, 0.25, 0.25], ["Sb", "4b", 0.5, 0.5, 0.5]], "relaxed_in": "r²SCAN", "starting_structure": "a calculated one, made by putting other elements into a structure from the Materials Project or the Crystallography Open Database and relaxing it with the learned potential PET-OMat"}, "values": {"sites": {"Mg": {"Vzz_1e21_V_per_m2": 0.0}, "Pt": {"Vzz_1e21_V_per_m2": 20.5, "asymmetry": 0.54, "Vzz_axis": "along ⟨110⟩ (towards a neighbouring Sb)"}, "Sb": {"Vzz_1e21_V_per_m2": 0.0}}}, "ground_state": {"method": "r²SCAN", "program": "dft", "energy_above_hull_meV_per_atom": 42, "magnetic_order": "none"}, "notes_on_the_results": {"notes": ["By Löwdin's projections in the DFT code, Pt's d orbitals hold 9.12 electrons, and dxy + dx²−y² − (dxz + dyz)/2 − dz² is +0.09, with z along the axis of Vzz. These counts move charge from anions to cations, so they compare only between sites with like neighbours, and to about 0.03 electron. A positive imbalance makes Vzz more positive, but uneven p orbitals, which aren't counted, often outweigh it.", "The gradient at Pt is what is left of large parts that cancel.", "The remaining notes are on the crystal's structure and ground state.", "Another structure of this formula, one from Alexandria in space group P4/mmm, lies 14 meV per atom below the crystal."]}, "run_times": {"this_property": ["r²SCAN single point with electric field gradients (8 atoms, 15×15×15 k-mesh): 41 s on 4 vCPUs (Intel Xeon).", "r²SCAN single point with electric field gradients on a coarser k-mesh as a check (8 atoms, 11×11×11 k-mesh): 28 s on 4 vCPUs (Intel Xeon).", "r²SCAN single point (8 atoms, 9×9×9 k-mesh): 11 s on 4 vCPUs (AMD EPYC).", "Together these used 5.3 vCPU-minutes."]}}